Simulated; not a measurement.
{"formula": "RbCaCrCl6", "space_group": "P-31c", "property": "electric field gradients and quadrupole couplings", "method": {"name": "r²SCAN+U+rVV10 (U = 1 eV on Cr)", "program": "dft", "known_error": "In our tests on 74 crystals, none a known magnet or with a U, 83 quadrupole couplings lay typically 10% from the measured ones, but small ones can be far off, and in four salts with nearly degenerate d orbitals Fe's Mössbauer splittings were mostly 1.6 to 3 times too large."}, "notes": ["The gradients are for atoms at rest. Vzz is the tensor's principal value of largest size. A coupling is the size of eQVzz/h, for the isotope's tabulated quadrupole moment Q (Stone, IAEA, INDC(NDS)-0833, 2021).", "The gradients are those of the magnetic state, whose order, uneven filling of the orbitals or slight distortion can give a site a gradient or an asymmetry that the structure's symmetry forbids. Where it makes a site's atoms differ, the largest is given. An NQR line leaves out the hyperfine field of that order, which would split it.", "The remaining notes are on the crystal's structure and ground state.", "In our tests on five chlorides and bromides, the gap in r²SCAN with a U was up to 1.5 eV too narrow.", "r²SCAN+U+rVV10 can choose the wrong magnetic order, or give one to a crystal that really has none."], "caution": "The crystal's structure or ground state is in some doubt; see the notes after the results.", "values": {"sites": {"Rb": {"Vzz_1e21_V_per_m2": -2.45, "asymmetry": 0.0, "isotope": "87Rb", "quadrupole_coupling_size_MHz": 7.9, "highest_NQR_line_MHz": 3.95}, "Ca": {"Vzz_1e21_V_per_m2": 1.43, "asymmetry": 0.0, "isotope": "43Ca", "quadrupole_coupling_size_MHz": 1.41, "highest_NQR_line_MHz": 0.302}, "Cr": {"Vzz_1e21_V_per_m2": -0.134, "asymmetry": 0.0, "isotope": "53Cr", "quadrupole_coupling_size_MHz": 0.485, "highest_NQR_line_MHz": 0.243}, "Cl": {"Vzz_1e21_V_per_m2": 11.3, "asymmetry": 0.37, "Vzz_axis": "towards a neighbouring Cr", "isotope": "35Cl", "quadrupole_coupling_size_MHz": 22.4, "highest_NQR_line_MHz": 11.5}}}, "structure": {"cell": {"a": 6.674, "c": 13.918}, "sites": [["Rb", "2b", 0, 0, 0], ["Ca", "2c", "1/3", "2/3", 0.25], ["Cr", "2d", "2/3", "1/3", 0.25], ["Cl", "12i", 0.0397, 0.3865, 0.6501]], "relaxed_in": "r²SCAN+U+rVV10 (U = 1 eV on Cr)", "starting_structure": "a calculated one from the Alexandria database"}, "ground_state": {"method": "r²SCAN+U+rVV10", "program": "dft", "energy_above_hull_meV_per_atom": 45, "magnetic_order": "ferromagnetic", "kind_of_order_is_decided_in_this_method": false}, "notes_on_the_results": {"notes": ["By Löwdin's projections, Cl's p orbital along the axis of Vzz holds 1.73 electrons, and the two across it 1.91 each on average. These counts move charge from anions to cations, so they compare only between sites with like neighbours, and to about 0.03 electron. In our tests an imbalance of under 0.2 electron followed the gradient poorly.", "The remaining notes are on the crystal's structure and ground state.", "The magnetic order is undecided, since the lowest states are too close to rank with confidence."]}, "run_times": {"this_property": ["r²SCAN+U+rVV10 single point with electric field gradients (18 atoms, 75 k-points, spin-polarised): 27 s on 16 vCPUs (Intel Xeon).", "r²SCAN+U+rVV10 single point (18 atoms, 75 k-points, spin-polarised): 35 s on 16 vCPUs (Intel Xeon).", "Together these used 17 vCPU-minutes."]}}